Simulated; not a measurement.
{"formula": "InP", "space_group": "F-43m", "property": "point defect", "of": {"defect": "Ga on In's site"}, "method": {"name": "HSE06 supercell at one k-point, with the atoms relaxed from where r²SCAN+rVV10 left them after a search in PBEsol, and corrected for its size, with r²SCAN+rVV10's changes of energy in a larger supercell of 128 atoms", "program": "VASP 6.6.1, with our DFT code for the band gap and the permittivities, and pydefect 0.10.1 for the correction", "known_error": "This sort of defect wasn't checked systematically, but donors' levels deeper than 0.1 eV were 0.3 eV from measured ones on average, and anion vacancies' 0.5 eV; those tests had no larger supercell and no relaxation in the hybrid. This method failed a later check on impurities of many sorts, though it would have passed without the cases in Ge. It missed 11 of 52 measured levels, and we allowed at most a fifth. With each missed one put at a band edge, it was off by 17% of the gap on average, and a guess of mid-gap by 24%. That leaves out 54 more, which it hadn't settled or hadn't been run for. Of the 33 in hosts other than Ge it missed 2, and was off by 9%, against that guess's 24%."}, "notes": ["Charges from +2 to −2 were calculated, in a supercell of 54 atoms whose images lie 12.5 Å apart. There, at one mean-value k-point, away from Γ, VASP relaxed 17 defect structures with PBEsol, and then, with r²SCAN+rVV10, the best at each charge that the defect held. A relaxation stops, often at its first step in the second functional, once it is predicted to gain under 4 meV more in the first or 8 meV in the second, and that gain is counted. One that runs out of steps may have up to 50 meV left. The size correction (after Kumagai and Oba) uses a static permittivity of 12.5.", "VASP then relaxed the perfect cell and four of the defect's structures in HSE06, on the same lattice but without dispersion forces. The perfect cell's atoms hardly moved. The valence-band top is the perfect cell's highest level, moved by r²SCAN's step from its k-point to the true top, and the gap of 1.4 eV is HSE06's by our DFT code.", "An electron that might trap itself beside it wasn't sought. Only the nearest neighbours are listed, so longer bonds may be left out."], "caution": "The crystal's structure or ground state is in some doubt; see the notes after the results.", "values": {"host_band_gap_eV": 1.42, "stable_charges": [0], "transition_levels": []}, "structure": {"cell": {"a": 5.886}, "sites": [["In", "4a", 0, 0, 0], ["P", "4c", 0.25, 0.25, 0.25]], "relaxed_in": "r²SCAN+rVV10", "starting_structure": "a measured one from the Crystallography Open Database"}, "ground_state": {"method": "r²SCAN+rVV10", "program": "our DFT code", "energy_above_hull_meV_per_atom": 0, "magnetic_order": "none"}, "notes_on_the_results": {"notes": ["With r²SCAN+rVV10, VASP also relaxed the states that are stable or nearly so in a larger supercell, of 128 atoms whose images lie 16.6 Å apart, and corrected them likewise. That changed their energies by −0.03 eV at 0. HSE06 wasn't run in that cell, and its energies at those charges are given the same changes.", "The defect is neutral at every Fermi level, with no level found in the gap. No positive state was found to be stable in the gap. No negative state was found to be stable in the gap.", "Counting from the valence-band top, the study from r²SCAN+rVV10's energies, in the same gap, has no level in the gap.", "At a charge of 0, it has 4 P at 2.42 Å, where In had 4 P at 2.55 Å.", "The defect's own relaxation in HSE06 gained 0.01 eV at +2, 0.01 eV at 0, 0.01 eV at −1 and 0.01 eV at −2.", "The functionals r²SCAN+rVV10, HSE06 and DD-RSH-CAM agree that this defect stays neutral, with no donor or acceptor level. These results aren't independent: each hybrid starts from r²SCAN+rVV10's structures and spins and tries no other charge, and r²SCAN+rVV10 takes HSE06's band edges.", "Across a series of dopants on In's site in this crystal, r²SCAN+rVV10, HSE06 and DD-RSH-CAM mostly agree on the trend of the levels that all three give as values. Among 12 dopants, 31 pairs of those levels have the same charges and lie at least 5% of the gap apart in some functional, and all three put 28 of these pairs in the same order. That leaves out any level that one of them doesn't settle, on which they may agree less. On whether a dopant can turn positive, negative, both or neither anywhere in the gap, they agree for 19 of the 21 whose stable charges all three give.", "The remaining notes are on the crystal's structure and ground state.", "At its size, the gap in r²SCAN+rVV10 is typically 20 to 40% too narrow, by our tests, and can be under half the real one."]}, "run_times": {"this_property": ["Our DFT code, r²SCAN single point, 2 runs (2 atoms): 2 s (6×6×6 k-mesh) and 3 s (9×9×9 k-mesh) on 4 vCPUs (Intel Xeon).", "Our DFT code, r²SCAN single point with band energies, 3 runs (2 atoms): from 4 s (7×7×7 k-mesh, bands at 4 k-points) to 7 s (6×6×6 k-mesh, bands at 45 k-points) on 4 vCPUs, summing to 17 s.", "Our DFT code, HSE06 single point with band energies (2 atoms, 7×7×7 k-mesh, bands at 2 k-points): 11 s on 16 vCPUs (AMD EPYC).", "Our DFT code, r²SCAN DFPT Γ-point phonons, permittivity and Born charges with their ground state (2 atoms, 432 k-points, 2,000-point k-mesh for the density and further k-points of its own for the field's response): 14 s on 4 vCPUs (AMD EPYC).", "pydefect, finite-size charge corrections, 19 runs: 2 to 3 s each on 4 vCPUs (Intel Xeon), summing to 39 s.", "Its runs, timed or not, include those on the perfect crystal, and the semilocal search for the defect's structures."]}}